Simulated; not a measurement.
{"formula": "K2Hg3Ge2Se8", "space_group": "Aea2", "property": "Bader charges", "method": {"name": "r²SCAN+rVV10, with Bader's analysis of the density", "program": "our DFT code", "known_error": "In our tests on over 100 crystals, our DFT code's and VASP's mean charges of an element differed by 0.01 e in the median, and by about 0.3 e at most, in perchlorates, where our DFT code's match a calculation with all the electrons."}, "notes": ["Sites are numbered by element in the order of the structure's list, and are given only where an element's atoms differ by 0.05 e or more.", "A Bader charge is not an oxidation state: in a salt it's usually smaller, and in an alloy it also counts how the atoms share the space.", "Our own script averages the atoms' charges, and gives any maximum of the density on a bond between two like atoms of a non-metal or metalloid to those atoms.", "The values leave out spin–orbit coupling.", "The remaining notes are on the crystal's structure and ground state.", "Without spin–orbit coupling, a narrow gap in r²SCAN+rVV10 of a compound of Sb, Te, Hg or Tl can be too wide as well as too narrow."], "structure": {"cell": {"a": 19.97, "b": 10.138, "c": 8.491}, "sites": [["K", "8b", 0.1206, 0.2109, 0], ["Hg", "4a", 0, 0, 0.3523], ["Hg", "8b", 0.2422, 0.4573, 0.1847], ["Ge", "8b", 0.1314, 0.2156, 0.501], ["Se", "8b", 0.0316, 0.2372, 0.3483], ["Se", "8b", 0.119, 0.0218, 0.6549], ["Se", "8b", 0.1321, 0.4112, 0.6538], ["Se", "8b", 0.2274, 0.2089, 0.3489]], "relaxed_in": "r²SCAN+rVV10", "starting_structure": "a measured one from the Crystallography Open Database"}, "values": {"mean_charges_e": {"K": 0.82, "Hg": 0.41, "Ge": 1.04, "Se": -0.62}, "charges_of_unlike_sites_e": {"Se1": -0.56, "Se2": -0.59, "Se3": -0.62, "Se4": -0.72}, "mean_basin_volumes_Å3": {"K": 21.2, "Hg": 26.5, "Ge": 15.2, "Se": 34.3}}, "ground_state": {"method": "r²SCAN+rVV10", "program": "our DFT code", "energy_above_hull_meV_per_atom": 0, "magnetic_order": "none"}, "run_times": {"this_property": ["Our DFT code, r²SCAN+rVV10 single point with Bader charges (30 atoms, 48 k-points): 57 s on 16 vCPUs (Intel Xeon)."]}}